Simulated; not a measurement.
{"conductor": "IrAl (CsCl type)", "space_group": "Pm-3m (221)", "shape": "a free-standing wire along [100]", "atoms_in_the_bare_cut's_repeat": "Al6Ir6", "nominal_diameter_nm_at_r²SCAN's_lattice": 0.83, "series": ["The wires of IrAl (CsCl type) along [100]", "Conductors' bare wires of about 0.8 nm in diameter"], "about": "The ballistic conductance counts the channels that are open along the current, with the atoms at rest. It's the most that this perfect periodic structure could pass, with ideal contacts, and isn't a resistivity: a real line conducts far less once it's longer than a mean free path, and roughness can scatter its surface's states most.", "method": "Plane-wave PAW DFT in VASP, in r²SCAN, PBEsol, RPBE and PBEsol+SOC, at 450 eV, with the datasets Al and Ir, about 11 Å of vacuum and no dipole correction. The structure is r²SCAN's, and in PBEsol and RPBE it's scaled evenly to that method's own bulk volume, without being relaxed again. PBEsol+SOC adds spin–orbit coupling to PBEsol's converged potential, without further self-consistency. The self-consistent run, which gives the work function, has a Gaussian smearing of 0.06 eV, and k-points that span 60 Å or more. In its fixed potential we took the bands and their slopes at 89 k-points in r²SCAN, on a mesh that is 5 times as fine near the Fermi level. Our own script then continued each level linearly across its cell of that mesh, found the chemical potential at 300 K, and averaged the number of open channels over the electrons' energies. The bulk's values are calculated likewise, along the same direction. The nominal diameter and cross-section are those of a cylinder that holds the conductor's atoms at the bulk's mean volume for an atom. The excess energy is at 0 K, over as much of the bulk crystal as its atoms make. 1 fΩ m² is 10⁻¹⁵ Ω m², and one quantum is 77.5 µS.", "structure_found_by": "Of the round cuts of about this diameter through the crystal, we took the one that breaks the fewest bonds for its girth and keeps near the formula, by a count of bonds and not by DFT. It keeps r²SCAN's bulk lattice along its axis, in the shortest repeat. PBEsol relaxed all its atoms, both as cut and from a shaken start with no symmetry. The shaken one ended no lower, to within 5 meV, so r²SCAN then relaxed the other. Longer repeats and other packings weren't searched, so it needn't be the lowest form, and a real wire might reconstruct or break up. r²SCAN's relaxation has 0.1 eV of smearing, and k-points that span 40 Å or more. With those it also tried a start with parallel moments and one with mixed signs. No moment of 0.1 μB stayed that lowers the cell by 3 meV, so the final runs start with no spin. r²SCAN was also searched again with its final run's settings, from parallel and mixed moments, and the lowest settled state is taken if it's over 3 meV lower, in that method alone and with no further relaxation.", "tests": "Our sums gave free electrons' exact conductance within 1% in one, two and three dimensions, but they can miscount at a node or a small gap, usually upwards, unless the mesh there is very fine. Several metals' bulk conductances are within about 1% of those that a second code, our DFT code, gave by another method, and CoSi's and CuAl2's within 3%. A finer mesh moved most tested bulks' by at most about 1%. In six wires, of Cu, Ru, Mo, NiAl, CoSi and NbAs, a cutoff of 600 eV, 5 Å more vacuum or denser k-points in the self-consistent run moved r²SCAN's conductance by at most 1.3%, its excess energy by 0.2% and its work function by 0.09 eV (2%). Two other settings matter more. ", "lab_check": "The conductance hasn't been checked against measurements. The work functions missed our check, on 24 clean faces of ten elements, in films of 1.5 nm or more, against Derry, Kern and Worth's recommended values (as arXiv:1902.07811 quotes them). On average r²SCAN's were 0.28 eV (5.9%) off, PBEsol's 0.20 eV (4.2%) and RPBE's 0.41 eV (8.7%), mostly too low, where our mark was 5%. Their changes between faces were 38 to 43% off, against a mark of 35%, though about 89% had the right sign.", "results": {"r²SCAN": {"ballistic_conductance_along": {"[100]": {"in_quanta_of_2e2_over_h": 6.83, "per_area_of_the_cross_section_per_fOhm_m2": 0.984, "the_bulk's_per_fOhm_m2": 0.322, "over_the_bulk's": 3.05, "quanta_with_the_chemical_potential_shifted_by_eV": {"-0.2": 6.12, "-0.1": 6.87, "+0.1": 6.02, "+0.2": 5.21}, "conductivity_over_the_bulk's_if_all_states_had_one_lifetime": 2.62}}, "density_of_states_at_the_chemical_potential_per_eV_and_atom_of_the_conductor": 0.383, "the_bulk's_density_of_states": 0.181, "work_function_eV": 4.49, "excess_energy_eV_per_atom": 1.041, "excess_energy_per_nominal_surface_J_m2": 2.57}, "PBEsol": {"lengths_scaled_by": 0.9989, "ballistic_conductance_along": {"[100]": {"in_quanta_of_2e2_over_h": 6.96, "per_area_of_the_cross_section_per_fOhm_m2": 1.0, "the_bulk's_per_fOhm_m2": 0.343, "over_the_bulk's": 2.93, "quanta_with_the_chemical_potential_shifted_by_eV": {"-0.2": 6.22, "-0.1": 6.85, "+0.1": 6.35, "+0.2": 5.8}, "conductivity_over_the_bulk's_if_all_states_had_one_lifetime": 2.52}}, "density_of_states_at_the_chemical_potential_per_eV_and_atom_of_the_conductor": 0.397, "the_bulk's_density_of_states": 0.194, "work_function_eV": 4.55, "excess_energy_eV_per_atom": 1.074, "excess_energy_per_nominal_surface_J_m2": 2.66}, "RPBE": {"lengths_scaled_by": 1.0122, "ballistic_conductance_along": {"[100]": {"in_quanta_of_2e2_over_h": 6.93, "per_area_of_the_cross_section_per_fOhm_m2": 0.974, "the_bulk's_per_fOhm_m2": 0.345, "over_the_bulk's": 2.82, "quanta_with_the_chemical_potential_shifted_by_eV": {"-0.2": 6.07, "-0.1": 6.74, "+0.1": 6.23, "+0.2": 5.67}, "conductivity_over_the_bulk's_if_all_states_had_one_lifetime": 2.38}}, "density_of_states_at_the_chemical_potential_per_eV_and_atom_of_the_conductor": 0.421, "the_bulk's_density_of_states": 0.21, "work_function_eV": 4.38, "excess_energy_eV_per_atom": 0.883, "excess_energy_per_nominal_surface_J_m2": 2.13}, "PBEsol+SOC": {"lengths_scaled_by": 0.9989, "ballistic_conductance_along": {"[100]": {"in_quanta_of_2e2_over_h": 6.0, "per_area_of_the_cross_section_per_fOhm_m2": 0.866, "the_bulk's_per_fOhm_m2": 0.326, "over_the_bulk's": 2.66, "quanta_with_the_chemical_potential_shifted_by_eV": {"-0.2": 6.43, "-0.1": 6.11, "+0.1": 5.22, "+0.2": 5.04}, "conductivity_over_the_bulk's_if_all_states_had_one_lifetime": 2.13}}, "density_of_states_at_the_chemical_potential_per_eV_and_atom_of_the_conductor": 0.506, "the_bulk's_density_of_states": 0.198}}, "agreement_on_the_conductance_per_area": {"[100]": {"range_across_methods_as_percent_of_their_mean": 14, "it_is": "above the bulk's in every method"}}, "inside_the_wire": {"about": "In r²SCAN. The shares of the conductance along [100] weigh each state by its projections on the atoms' spheres, which favour d orbitals.", "a_bond_joins_atoms_of_the_ideal_cut_within_A": 3.11, "percent_of_the_bulk's_bonds_lost": 31, "mean_change_in_a_bond's_length_percent": -1.6, "widest_distance_across_between_nuclei_A": 7.2, "percent_of_atoms_that_lost_a_bond": 83, "percent_of_the_conductance_on_those": 84}, "structure_in_r²SCAN": {"repeat_A": [[2.994, 0.0, 0.0]], "currents'_directions": {"[100]": [1.0, 0.0, 0.0]}, "atoms_A": [["Ir", 0.0, 3.939, 7.343], ["Al", 1.497, 5.431, 8.834], ["Al", 1.497, 5.475, 5.758], ["Al", 1.497, 2.354, 8.88], ["Ir", 0.0, 6.791, 7.292], ["Ir", 0.0, 3.888, 10.194], ["Al", 1.497, 2.417, 5.821], ["Ir", 0.0, 3.907, 4.533], ["Ir", 0.0, 1.129, 7.311], ["Ir", 0.0, 6.925, 10.329], ["Al", 1.497, 8.182, 8.768], ["Al", 1.497, 5.363, 11.586]]}, "run_times": ["r²SCAN relaxation of a bulk crystal, in VASP, 2 runs (2 atoms): 14 to 30 s each on 16 vCPUs (AMD EPYC, Intel Xeon).", "r²SCAN bands of a bulk crystal, in VASP (2 atoms): 259 s on 16 vCPUs (AMD EPYC).", "PBEsol relaxation of a bulk crystal, in VASP, 2 runs (2 atoms): 6 to 9 s each on 16 vCPUs (AMD EPYC, Intel Xeon).", "PBEsol bands of a bulk crystal, in VASP (2 atoms): 107 s on 16 vCPUs (AMD EPYC).", "RPBE relaxation of a bulk crystal, in VASP, 2 runs (2 atoms): 5 to 11 s each on 16 vCPUs (Intel Xeon).", "RPBE bands of a bulk crystal, in VASP (2 atoms): 81 s on 16 vCPUs (AMD EPYC).", "PBEsol bands with spin–orbit coupling of a bulk crystal, in VASP (2 atoms): 202 s on 16 vCPUs (Intel Xeon).", "PBEsol relaxation of a wire, in VASP, 2 runs (12 atoms): 128 to 133 s each on 16 vCPUs (AMD EPYC).", "r²SCAN relaxation of a wire, in VASP (12 atoms): 142 s on 16 vCPUs (Intel Xeon).", "r²SCAN single point of a wire, in VASP, 4 runs (12 atoms): 230 to 478 s each on 16 vCPUs (AMD EPYC, Intel Xeon).", "r²SCAN bands of a wire, in VASP (12 atoms): 1,194 s on 16 vCPUs (Intel Xeon).", "r²SCAN single point of a bulk crystal, in VASP (2 atoms): 49 s on 16 vCPUs (Intel Xeon).", "PBEsol bands of a wire, in VASP (12 atoms): 291 s on 16 vCPUs (AMD EPYC).", "PBEsol single point of a bulk crystal, in VASP (2 atoms): 24 s on 16 vCPUs (Intel Xeon).", "RPBE bands of a wire, in VASP (12 atoms): 530 s on 16 vCPUs (AMD EPYC).", "RPBE single point of a bulk crystal, in VASP (2 atoms): 24 s on 16 vCPUs (Intel Xeon).", "PBEsol bands with spin–orbit coupling of a wire, in VASP (12 atoms): 1,373 s on 16 vCPUs (AMD EPYC)."]}